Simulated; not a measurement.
{"formula": "Ba4Ru3NbO12", "space_group": "R-3m", "property": "altermagnetism and spin splitting", "method": {"name": "r²SCAN", "program": "dft", "known_error": "Its classing of a given order agreed with a second analysis for all 137 antiferromagnets in our tests, so it is as sure as the calculated order and structure."}, "notes": ["These values belong to the calculated collinear order, which may well not be the real one, and another order would have others.", "The remaining notes are on the crystal's structure and ground state.", "Without a U, r²SCAN can turn an insulating oxide or halide with moments into a metal.", "r²SCAN can give a metal moments that are too large, or that the real one lacks, and can choose the wrong order."], "caution": "The crystal's structure or ground state is in some doubt; see the notes after the results.", "structure": {"cell": {"a": 5.767, "c": 28.645}, "sites": [["Ba", "6c", 0, 0, 0.2139], ["Ba", "6c", 0, 0, 0.3708], ["Ru", "3a", 0, 0, 0], ["Ru", "6c", 0, 0, 0.088], ["Nb", "3b", 0, 0, 0.5], ["O", "18h", 0.1564, 0.8436, 0.9556], ["O", "18h", 0.1643, 0.8357, 0.5394]], "relaxed_in": "r²SCAN", "starting_structure": "a calculated one from the Open Quantum Materials Database"}, "values": {"is_altermagnet": false, "largest_spin_moment_within_a_sphere_μB": 0.86}, "ground_state": {"method": "r²SCAN", "program": "dft", "energy_above_hull_meV_per_atom": 0, "magnetic_order": "antiferromagnetic"}, "notes_on_the_results": {"notes": ["In the calculated order, spins are opposed in all of the Ru2–Ru2 pairs at 5.04 Å and in none at 5.60 Å. An element's sites are numbered as they come in the structure. The real crystal's pattern can be another.", "It isn't an altermagnet, since a translation takes one spin's atoms to the other's, which makes the two spins' bands the same at every k-point. None of the orders that were searched is one.", "The remaining notes are on the crystal's structure and ground state.", "The Ru ions lie on a symmetry axis and, by a rough count from the net moment, may have their d level partly filled. Uniform strains that split it led to no clearly lower state, but no run started from a Jahn–Teller distortion that alternates from ion to ion. So r²SCAN could have missed a gap that needs such a distortion, or an order of the orbitals or charges.", "In its magnetic order, a distortion shifts atoms by up to 0.02 Å, which is averaged out in the structure that is given.", "The ground state leaves out spin–orbit coupling, which is strong on Ru, and can change or remove the moments, and with them the order and any gap."]}}